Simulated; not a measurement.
{"formula": "SrMoO4", "space_group": "I4_1/a", "property": "the band gap in the modified Becke–Johnson potential, a semilocal stand-in for a hybrid", "method": {"name": "the mBJ potential, starting from the crystal as relaxed in r²SCAN", "program": "VASP 6.6.1", "run_in": "mBJ", "in_general": "Tran and Blaha's potential (2009) is made for gaps. It is self-consistent on the ground state's structure and magnetic order, without spin–orbit coupling. In our tests against measured gaps, it erred by 0.2 eV without bias for 29 common s–p semiconductors, where r²SCAN was 0.55 too low. mBJ averaged 0.7 too low for wide-gap insulators, 0.4 for empty d shells and 1.3 for copper(I). Open d shells can be far off. VASP gives the potential and its levels, and our own scripts find the band edges.", "caveats": ["The authors of mBJ fitted its two parameters to the measured band gaps of 23 solids, and this crystal may have been among them."]}, "values": {"band_gap_in_mBJ_in_eV": 4.41, "excess_of_the_least_direct_gap_over_the_band_gap_in_mBJ_in_eV": 0}, "structure": {"origin_choice": 2, "cell": {"a": 5.411, "c": 11.987}, "sites": [["Sr", "4a", 0, 0.25, 0.125], ["Mo", "4b", 0, 0.25, 0.625], ["O", "16f", 0.138, 0.0137, 0.7065]], "relaxed_in": "r²SCAN", "starting_structure": "a measured one from the Crystallography Open Database"}, "notes_on_the_results": {"notes": ["Band gap in mBJ, by VASP, on the structure that r²SCAN gave: 4.41 eV, direct, at Γ.", "The potential's strength c, which follows from the cell's mean of |∇ρ|/ρ, is 1.44. Becke and Johnson's own potential has c = 1.", "Band gap in r²SCAN itself, by our DFT code in the ground state: 4.16 eV, direct, at Γ."]}, "run_times": {"this_calculation": ["VASP, mBJ ground state and band-edge search (12 atoms, 75 k-points): 2.4 min on 16 vCPUs (AMD EPYC)."]}}